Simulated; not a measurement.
{"formula": "CaScPt2Ga2", "space_group": "P-3m1", "property": "Bader charges", "method": {"name": "r²SCAN, with Bader's analysis of the density", "program": "our DFT code", "known_error": "In our tests on over 100 crystals, our DFT code's and VASP's mean charges of an element differed by 0.01 e in the median, and by about 0.3 e at most, in perchlorates, where our DFT code's match a calculation with all the electrons."}, "notes": ["A Bader charge is not an oxidation state: in a salt it's usually smaller, and in an alloy it also counts how the atoms share the space.", "Our own script averages the atoms' charges, and gives any maximum of the density on a bond between two like atoms of a non-metal or metalloid to those atoms.", "Electrons between the atoms, as in an electride, count as an atom's unless the density has a maximum there.", "The values leave out spin–orbit coupling."], "structure": {"cell": {"a": 4.371, "c": 7.013}, "sites": [["Ca", "1a", 0, 0, 0], ["Sc", "1b", 0, 0, 0.5], ["Pt", "2d", "1/3", "2/3", 0.2981], ["Ga", "2d", "1/3", "2/3", 0.7096]], "relaxed_in": "r²SCAN", "starting_structure": "a calculated one from the Alexandria database"}, "values": {"mean_charges_e": {"Ca": 1.45, "Sc": 1.65, "Pt": -1.66, "Ga": 0.11}, "mean_basin_volumes_Å3": {"Ca": 14.1, "Sc": 10.4, "Pt": 28.4, "Ga": 17.4}}, "ground_state": {"method": "r²SCAN", "program": "our DFT code", "energy_above_hull_meV_per_atom": 19, "magnetic_order": "none"}, "run_times": {"this_property": ["Our DFT code, r²SCAN single point with Bader charges (6 atoms, 847 k-points): 16 s on 4 vCPUs (AMD EPYC)."]}}